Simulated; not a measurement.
{"formula": "NaBaSbSe3", "space_group": "P2_1/c", "property": "relaxed structure and formation energy", "method": {"name": "r²SCAN+rVV10", "program": "dft"}, "notes": ["A learned potential took the relaxation's first steps, and DFT finished it. No distortion of lower symmetry was looked for, except any that an order of spins or orbitals brings, so the crystal may be unstable against one.", "The values with spin–orbit coupling rest on a further run, with no atom moved. All the others leave it out.", "The hull is built from a list of measured and predicted phases of these elements, in the same method. Most of those were relaxed by a learned potential and then loosely by DFT, which in a few left the potential's cell as it was.", "A label such as Se1 counts that element's sites, in the structure's order.", "Our list of phases has no other structure of this formula, so none was compared.", "The gap in r²SCAN+rVV10 is typically 20 to 30% too narrow, by our tests."], "values": {"formation_energy_eV_per_atom": -1.302, "energy_above_hull_meV_per_atom": 0, "cohesive_energy_eV_per_atom": 3.68, "band_gap_eV": 1.83, "gap_is_direct": true, "least_direct_gap_eV": 1.83, "density_g_per_cm3": 4.77, "volume_Å3_per_atom": 30.09, "magnetic_order": "none", "formation_energy_with_spin_orbit_eV_per_atom": -1.3, "band_gap_with_spin_orbit_eV": 1.79, "least_direct_gap_with_spin_orbit_eV": 1.79, "dimensions_of_bonding": 3, "is_polar": false, "nearest_neighbours_Å": {"Sb–Se": 2.56, "Na–Se": 2.88, "Ba–Se": 3.24}, "neighbours": {"Na": "5 Se at 2.88 to 3.16 Å", "Ba": "7 Se at 3.24 to 3.42 Å", "Sb": "3 Se (1 at 2.56 and 2 at 2.59 Å) [SbSe₃ trigonal pyramid]", "Se1": "1 Sb at 2.59 Å, 1 Na at 3.00 Å and 3 Ba (1 at 3.24, 1 at 3.26 and 1 at 3.40 Å)", "Se2": "1 Sb at 2.56 Å, 2 Na at 3.14 and 3.16 Å and 2 Ba at 3.29 and 3.36 Å", "Se3": "1 Sb at 2.59 Å, 2 Na at 2.88 and 2.92 Å and 2 Ba at 3.28 and 3.42 Å"}, "shortest_distances_of_other_pairs_Å": {"Na–Sb": 3.81, "Sb–Sb": 3.93}, "lowest_mixture_of_other_formulas": [{"formula": "NaSbSe2", "space_group": "C2/c", "share_of_atoms": 0.667, "formation_energy_eV_per_atom": -0.751, "structure_is_by_analogy": true}, {"formula": "BaSe", "space_group": "Fm-3m", "share_of_atoms": 0.333, "formation_energy_eV_per_atom": -2.395, "structure_is_from": "the Materials Project"}], "energy_above_that_mixture_meV_per_atom": -3}, "measured": ["Measured at an unlisted temperature: a = 6.291 Å, b = 14.800 Å, c = 8.072 Å and β = 105.48° (Abudurusuli et al., Chemical Communications, 2019; COD 7123275). The relaxed volume is 0.3% smaller. In the measured cell, the relaxed fractional coordinates put every atom within 0.03 Å of its measured place.", "Measured: volume 30.18 Å³/atom (296 K, diffraction)."], "structure": {"cell": {"a": 6.279, "b": 14.773, "c": 8.06, "beta": 104.99}, "sites": [["Na", "4e", 0.2441, 0.2135, 0.072], ["Ba", "4e", 0.3275, 0.5806, 0.7241], ["Sb", "4e", 0.1259, 0.597, 0.1631], ["Se", "4e", 0.1981, 0.0448, 0.8587], ["Se", "4e", 0.2429, 0.7192, 0.3942], ["Se", "4e", 0.2964, 0.1193, 0.3925]], "relaxed_in": "r²SCAN+rVV10", "before_relaxation": {"source": "a measured one from the Crystallography Open Database", "space_group": "P2_1/c", "cell": {"a": 6.291, "b": 14.8, "c": 8.072, "beta": 105.48}, "sites": [["Na", "4e", 0.2439, 0.2146, 0.075], ["Ba", "4e", 0.3266, 0.5806, 0.7222], ["Sb", "4e", 0.1243, 0.5969, 0.161], ["Se", "4e", 0.1978, 0.0437, 0.8568], ["Se", "4e", 0.2416, 0.7189, 0.3908], ["Se", "4e", 0.2952, 0.118, 0.3935]]}}, "notes_on_the_results": {"notes": ["Through its 5 Se, Na shares edges with 4 Ba and 1 Sb, and corners with 4 Na (Na–Se–Na 92 to 170°), 3 Ba and 3 Sb. Through its 7 Se, Ba shares edges with 4 Na, 3 Ba and 2 Sb, and corners with 3 Na, 4 Ba and 3 Sb. Through its 3 Se, Sb shares edges with 1 Na and 2 Ba, and corners with 3 Na and 3 Ba.", "The formation energy is relative to bcc Na, bcc Ba, rhombohedral Sb and trigonal Se.", "The relaxed crystal is itself among the listed phases, and the Materials Project or the COD lists a sample in its space group.", "No moments survive from a start with parallel spins.", "The band gap is direct, at the zone-boundary point k = (0.5, 0, 0). Here k is in the reciprocal axes of the conventional cell."], "on_the_method": {"known_error": "On compounds with a large volume per atom in our tests, it missed measured formation enthalpies by 0.06 eV per atom and volumes by 1.7% on average. Its competing phases and elements may have used any of our builds. Put on one zero, their energies agreed within 0.13 meV per atom in nine of ten, but about one magnetic run in fifty ended in another state."}}, "run_times": {"relaxation_and_ground_state": ["The learned potential PET-MAD, first guess at the structure, which DFT may not use (24 atoms): 13 s on 4 vCPUs (Intel Xeon).", "r²SCAN+rVV10 single point, 2 runs (24 atoms): 16 s (12 k-points, spin-polarised) and 18 s (60 k-points) on 16 vCPUs (AMD EPYC).", "r²SCAN+rVV10 single point (24 atoms, 12 k-points): 22 s on 4 vCPUs (AMD EPYC).", "r²SCAN+rVV10 relaxation (24 atoms, 12 k-points, 6 steps): 21 s on 16 vCPUs (AMD EPYC).", "r²SCAN+rVV10 single point with band energies, 2 runs (24 atoms, 12 k-points): 10 s (bands at 7 k-points) and 43 s (bands at 81 k-points) on 16 vCPUs (AMD EPYC).", "r²SCAN+rVV10+SOC single point with band energies (24 atoms, 12 k-points, bands at 12 k-points): 48 s on 16 vCPUs (AMD EPYC).", "Together these used 44 vCPU-minutes."]}}